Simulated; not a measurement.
{"formula": "HfCoBC", "space_group": "P4/nmm", "property": "Bader charges", "method": {"name": "r²SCAN, with Bader's analysis of the density", "program": "our DFT code", "known_error": "In our tests on over 100 crystals, our DFT code's and VASP's mean charges of an element differed by 0.01 e in the median, and by about 0.3 e at most, in perchlorates, where our DFT code's match a calculation with all the electrons."}, "notes": ["A Bader charge is not an oxidation state: in a salt it's usually smaller, and in an alloy it also counts how the atoms share the space.", "Our own script averages the atoms' charges, and gives any maximum of the density on a bond between two like atoms of a non-metal or metalloid to those atoms.", "Electrons between the atoms, as in an electride, count as an atom's unless the density has a maximum there.", "The values leave out spin–orbit coupling.", "The remaining notes are on the crystal's structure and ground state.", "r²SCAN puts the magnetic metals Cr, Fe and Co too low in energy beside many of their compounds, so one that has been made can seem unstable, most of all where that element is among its competing phases."], "caution": "The crystal's structure or ground state is in some doubt; see the notes after the results.", "values": {"mean_charges_e": {"Hf": 2.1, "Co": -0.16, "B": 0.3, "C": -2.24}, "mean_basin_volumes_Å3": {"Hf": 11.2, "Co": 10.7, "B": 6.3, "C": 13.0}}, "structure": {"origin_choice": 2, "cell": {"a": 3.336, "c": 7.407}, "sites": [["Hf", "2c", 0.25, 0.25, 0.3406], ["Co", "2a", 0.75, 0.25, 0], ["B", "2c", 0.25, 0.25, 0.8473], ["C", "2c", 0.25, 0.25, 0.6367]], "relaxed_in": "r²SCAN", "starting_structure": "a calculated one from the Alexandria database"}, "ground_state": {"method": "r²SCAN", "program": "our DFT code", "energy_above_hull_meV_per_atom": 58, "magnetic_order": "ferromagnetic", "kind_of_order_is_decided_in_this_method": false}, "notes_on_the_results": {"notes": ["The remaining notes are on the crystal's structure and ground state.", "The magnetic order is undecided, since the lowest states are too close to rank with confidence. DFT often gives a metal weak moments that the real one lacks, so this one's may not be real."]}, "run_times": {"this_property": ["Our DFT code, r²SCAN single point with Bader charges (8 atoms, 1,152 k-points, spin-polarised): 93 s on 4 vCPUs (AMD EPYC)."]}}